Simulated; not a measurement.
{"formula": "AsO2", "space_group": "Pc", "property": "band gap", "method": {"name": "HSE06, without phonons or spin–orbit coupling, but for the values that name the coupling", "program": "dft", "known_error": "In our tests on crystals other than halides to which it gave 4 to 6 eV, HSE06 missed 14 measured band gaps by 0.4 eV on average, nearly always too narrow, and 28 edges of absorption by as much, either way."}, "notes": ["HSE06's band edges were sought on its k-mesh, at points where the ground state's bands lie at or near their edges, and where its own levels pointed to a narrower gap. So a place that symmetry doesn't fix is usually taken from those bands, and is only rough.", "Coordinates of k are in the reciprocal axes of the conventional cell."], "structure": {"cell": {"a": 4.765, "b": 4.883, "c": 8.23, "beta": 119.64}, "sites": [["As", "2a", 0, 0.0832, 0], ["As", "2a", 0.4096, 0.3477, 0.4203], ["O", "2a", 0.0105, 0.3016, 0.8523], ["O", "2a", 0.066, 0.2445, 0.2018], ["O", "2a", 0.2512, 0.1987, 0.5599], ["O", "2a", 0.6165, 0.0284, 0.4163]], "relaxed_in": "r²SCAN+rVV10", "starting_structure": "a calculated one from the Alexandria database"}, "values": {"band_gap_eV": 4.96, "gap_type": "indirect", "valence_top_at": "zone-boundary point k = (0, 0.5, 0)", "conduction_bottom_at": "near k = (0.5, 0.22, 0)", "least_direct_gap_eV": 5.15, "least_direct_gap_at": "near k = (0.48, 0.12, 0.02)", "band_gap_with_spin_orbit_eV": 4.95}, "ground_state": {"method": "r²SCAN+rVV10", "program": "dft", "energy_above_hull_meV_per_atom": 50, "band_gap_eV": 3.92, "magnetic_order": "none"}, "notes_on_the_results": {"notes": ["The gap with spin–orbit coupling is HSE06's, less the 0.01 eV that the coupling takes from the gap in r²SCAN on this structure.", "The remaining notes are on the crystal's structure and ground state.", "The crystal lies 50 meV per atom above another structure of this formula, a measured one (COD 9007637) in space group Pnma."]}, "run_times": {"this_property": ["HSE06 single point with band energies (12 atoms, 36 k-points, bands at 9 k-points): 14 s on 16 vCPUs (AMD EPYC).", "r²SCAN single point, 2 runs (12 atoms): 20 s (252 k-points) and 25 s (60 k-points) on 4 vCPUs.", "r²SCAN single point with band energies (12 atoms, 60 k-points, bands at 137 k-points): 12 s on 16 vCPUs (AMD EPYC).", "r²SCAN single point with band energies, 2 runs (12 atoms, 60 k-points): 13 s (bands at 44 k-points) and 22 s (bands at 83 k-points) on 4 vCPUs (AMD EPYC).", "r²SCAN+SOC single point with band energies (12 atoms, 60 k-points, with a search for the band edges over many further k-points): 30 s on 16 vCPUs (AMD EPYC).", "Together these used 20 vCPU-minutes.", "Of these, the runs added for a study of the band edges with spin–orbit coupling (methods run: r²SCAN, r²SCAN+SOC) used 17 vCPU-minutes.", "A calculation may also rest on runs that weren't added for it."]}}